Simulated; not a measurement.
{"formula": "CsMgSbTe3", "space_group": "P2_1/m", "property": "Mössbauer parameters", "of": {"nucleus": "121Sb"}, "method": {"name": "r²SCAN+rVV10", "program": "dft", "known_error": "In our tests its isomer shifts missed 16 measured ones by 0.5 mm/s on average, and its quadrupole couplings missed 83 measured ones of various elements, three of them Sb's, by 10% in the median."}, "notes": ["The parameters are for atoms at rest. Velocities are for the γ ray of 37.13 keV. The coupling is eQVzz, for the ground level's tabulated quadrupole moment Q of −543 mb (Stone, IAEA, INDC(NDS)-0833, 2021).", "The isomer shift is against InSb, from the density at the nucleus by a straight line that is fitted to the measured shifts of 16 sites. In our tests that line put InSb itself at +0.47 mm/s, and not at zero. How well it ranks similar crystals hasn't been tested.", "Spin–orbit coupling is left out, which can move the gradients at and beside Sb and Te. In our tests it moved some heavy elements' by next to nothing, and Bi's in Bi₂Se₃ by over half.", "The remaining notes are on the crystal's structure and ground state.", "The gap in r²SCAN+rVV10 is typically 20 to 30% too narrow, by our tests.", "With spin–orbit coupling a gap in r²SCAN+rVV10 is usually too narrow, so it needn't be nearer the real one than the gap without."], "values": {"sites": {"Sb": {"isomer_shift_mm_per_s": -6.81, "quadrupole_coupling_mm_per_s": 3.24, "Vzz_1e21_V_per_m2": -7.39, "asymmetry": 0.11, "Vzz_axis": "towards a neighbouring Te"}}}, "structure": {"cell": {"a": 10.095, "b": 4.515, "c": 10.939, "beta": 110.26}, "sites": [["Cs", "2e", 0.2166, 0.25, 0.2525], ["Mg", "2e", 0.0871, 0.25, 0.6156], ["Sb", "2e", 0.67, 0.25, 0.1206], ["Te", "2e", 0.1216, 0.25, 0.8801], ["Te", "2e", 0.529, 0.25, 0.8453], ["Te", "2e", 0.7952, 0.25, 0.4597]], "relaxed_in": "r²SCAN+rVV10", "starting_structure": "a calculated one from the Alexandria database"}, "ground_state": {"method": "r²SCAN+rVV10", "program": "dft", "energy_above_hull_meV_per_atom": 18, "magnetic_order": "none"}, "notes_on_the_results": {"notes": ["By Löwdin's projections, Sb's valence shell holds 1.95 s and 2.67 p electrons, of which the p orbital along the axis of Vzz holds 0.91 electrons, and the two across it 0.88 each on average. These counts move charge from anions to cations, so they compare only between sites with like neighbours, and to about 0.03 electron. In our tests an imbalance of under 0.2 electron followed the gradient poorly. In a few test crystals an s electron was worth about −19 mm/s of shift, and a p electron +1."]}, "run_times": {"this_property": ["r²SCAN+rVV10 single point with electric field gradients (12 atoms, 80 k-points): 47 s on 16 vCPUs (Intel Xeon).", "r²SCAN+rVV10 single point (12 atoms, 80 k-points): 17 s on 16 vCPUs (Intel Xeon).", "Together these used 17 vCPU-minutes."]}}